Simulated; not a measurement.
{"formula": "Zn2In2Sn", "space_group": "P2/m", "property": "Mössbauer parameters", "of": {"nucleus": "119Sn"}, "method": {"name": "r²SCAN", "program": "dft", "known_error": "In our tests its isomer shifts missed 27 measured ones by 0.12 mm/s on average, and its splittings were typically a quarter off, and too large for tin(II)."}, "notes": ["The parameters are for atoms at rest. Velocities are for the γ ray of 23.87 keV. The splitting has the sign of eQVzz, for the excited level's tabulated quadrupole moment Q of −132 mb (Stone, IAEA, INDC(NDS)-0833, 2021).", "The isomer shift is against CaSnO₃ or SnO₂, from the density at the nucleus by a straight line that is fitted to the measured shifts of 27 sites. How well it ranks similar crystals hasn't been tested.", "Spin–orbit coupling is left out, which can move the gradients at and beside In and Sn. In our tests it moved some heavy elements' by next to nothing, and Bi's in Bi₂Se₃ by over half.", "The remaining notes are on the crystal's structure and ground state.", "r²SCAN puts grey tin, the reference for Sn, about 0.1 eV per atom too far below white tin, the metal (against the real difference in Mehl et al., arXiv:2010.07168). So a metal's formation energy can be about 0.1 eV too high for each Sn atom, as our fit to measured intermetallics also finds, with a wide scatter. That changes its energy above the hull only where elemental Sn is a competing phase."], "caution": "The crystal's structure or ground state is in some doubt; see the notes after the results.", "structure": {"cell": {"a": 4.232, "b": 3.987, "c": 6.944, "beta": 106.4}, "sites": [["Zn", "2m", 0.2055, 0, 0.4043], ["In", "2n", 0.3705, 0.5, 0.7478], ["Sn", "1a", 0, 0, 0]], "relaxed_in": "r²SCAN", "starting_structure": "a calculated one from the Alexandria database"}, "values": {"sites": {"Sn": {"isomer_shift_mm_per_s": 2.56, "quadrupole_splitting_mm_per_s": 1.32, "Vzz_1e21_V_per_m2": -15.5, "asymmetry": 0.38, "Vzz_axis": "towards a neighbouring Zn"}}}, "ground_state": {"method": "r²SCAN", "program": "dft", "energy_above_hull_meV_per_atom": 126, "magnetic_order": "none"}, "notes_on_the_results": {"notes": ["By Löwdin's projections, Sn's valence shell holds 1.61 s and 2.65 p electrons, of which the p orbital along the axis of Vzz holds 1.09 electrons, and the two across it 0.78 each on average. These counts move charge from anions to cations, so they compare only between sites with like neighbours, and to about 0.03 electron. In our tests such counts followed large changes of a gradient, but not always those of about 10%. In a few test crystals an s electron was worth about +3.6 mm/s of shift, and a p electron −0.4.", "The remaining notes are on the crystal's structure and ground state.", "The crystal's relaxation moved far from the starting structure."]}, "run_times": {"this_property": ["r²SCAN single point with electric field gradients, 2 runs (5 atoms): 24 s (1,650 k-points) and 38 s (3,420 k-points) on 16 vCPUs (Intel Xeon).", "r²SCAN single point (5 atoms, 780 k-points): 61 s on 4 vCPUs (Intel Xeon).", "Together these used 21 vCPU-minutes."]}}